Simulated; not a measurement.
{"formula": "NiPtCu6", "space_group": "P4/mmm", "property": "relaxed structure and formation energy", "method": {"name": "r²SCAN", "program": "dft", "known_error": "On alloys and other crystals with few anions or none in our tests, it missed measured formation enthalpies by 0.05 eV per atom and volumes by 1.5% on average. Its competing phases and elements may have used any of our builds. Put on one zero, their energies agreed within 0.13 meV per atom in nine of ten, but about one magnetic run in fifty ended in another state."}, "notes": ["A learned potential took the relaxation's first steps, and DFT finished it. No distortion of lower symmetry was looked for, except any that an order of spins or orbitals brings, so the crystal may be unstable against one.", "The values with spin–orbit coupling rest on a further run, with no atom moved. All the others leave it out.", "The hull is built from a list of measured and predicted phases of these elements, in the same method. Most of those were relaxed by a learned potential and then loosely by DFT, which in a few left the potential's cell as it was.", "In our tests the cohesive energies of 22 transition metals missed by 0.4 eV per atom on average, and a compound carries its elements' errors in proportion.", "The states at the Fermi level are averaged over about 0.1 eV.", "A label such as Cu1 counts that element's sites, in the structure's order.", "The formation energy is relative to ferromagnetic fcc Ni, fcc Pt and fcc Cu.", "Our list of phases has no other structure of this formula, so none was compared."], "structure": {"cell": {"a": 3.632, "c": 7.18}, "sites": [["Ni", "1a", 0, 0, 0], ["Pt", "1b", 0, 0, 0.5], ["Cu", "1c", 0.5, 0.5, 0], ["Cu", "1d", 0.5, 0.5, 0.5], ["Cu", "4i", 0, 0.5, 0.2386]], "relaxed_in": "r²SCAN", "before_relaxation": {"source": "a calculated one from the Alexandria database", "space_group": "P4/mmm", "cell": {"a": 3.672, "c": 7.282}, "sites": [["Ni", "1a", 0, 0, 0], ["Pt", "1b", 0, 0, 0.5], ["Cu", "1c", 0.5, 0.5, 0], ["Cu", "1d", 0.5, 0.5, 0.5], ["Cu", "4i", 0, 0.5, 0.2395]]}}, "values": {"formation_energy_eV_per_atom": -0.056, "energy_above_hull_meV_per_atom": 30, "cohesive_energy_eV_per_atom": 4.27, "band_gap_eV": 0.0, "states_at_fermi_level_per_eV_per_atom": 0.46, "unenhanced_sommerfeld_coefficient_mJ_per_K2_per_mol_of_atoms": 1.09, "density_g_per_cm3": 11.14, "volume_Å3_per_atom": 11.84, "magnetic_order": "none", "formation_energy_with_spin_orbit_eV_per_atom": -0.05, "band_gap_with_spin_orbit_eV": 0.0, "states_at_fermi_level_with_spin_orbit_per_eV_per_atom": 0.49, "dimensions_of_bonding": 3, "is_polar": false, "nearest_neighbours_Å": {"Cu–Cu": 2.5, "Ni–Cu": 2.5, "Pt–Cu": 2.57}, "neighbours": {"Ni": "12 Cu (8 at 2.50 and 4 at 2.57 Å) [cuboctahedron]", "Pt": "12 Cu (4 at 2.57 and 8 at 2.61 Å) [cuboctahedron]", "Cu1": "8 Cu at 2.50 Å and 4 Ni at 2.57 Å [cuboctahedron]", "Cu2": "4 Pt at 2.57 Å and 8 Cu at 2.61 Å [cuboctahedron]", "Cu3": "2 Ni at 2.50 Å, 8 Cu (2 at 2.50, 4 at 2.57 and 2 at 2.61 Å) and 2 Pt at 2.61 Å [cuboctahedron]"}, "shortest_distances_of_other_pairs_Å": {"Ni–Pt": 3.59, "Ni–Ni": 3.63, "Pt–Pt": 3.63}, "lowest_mixture_of_other_formulas": [{"formula": "PtCu7", "space_group": "Fm-3m", "share_of_atoms": 0.75, "formation_energy_eV_per_atom": -0.088, "structure_is_from": "Alexandria"}, {"formula": "PtCu3", "space_group": "Pm-3m", "share_of_atoms": 0.125, "formation_energy_eV_per_atom": -0.158, "structure_is_from": "the Materials Project"}, {"formula": "Ni", "share_of_atoms": 0.125}], "energy_above_that_mixture_meV_per_atom": 30}, "notes_on_the_results": {"notes": ["The relaxed crystal is itself among the listed phases, one from Alexandria.", "No lower state came from starting with parallel or opposed spins. The first, coarse run had moments, which died in the relaxation."]}, "run_times": {"relaxation_and_ground_state": ["The learned potential PET-OMat, first guess at the structure, which DFT may not use (8 atoms): 8 s on 4 vCPUs (AMD EPYC).", "r²SCAN single point, 12 runs: from 8 s (8 atoms, 384 k-points, light settings) to 29 s (16 atoms, 192 k-points, spin-polarised, light settings) on 4 vCPUs (AMD EPYC), summing to 3.1 min.", "r²SCAN single point (16 atoms, 250 k-points, spin-polarised, light settings): 19 s on 16 vCPUs (AMD EPYC).", "r²SCAN relaxation, 3 runs (8 atoms): from 12 s (384 k-points, spin-polarised, 5 steps) to 14 s (968 k-points, 6 steps) on 16 vCPUs (AMD EPYC), summing to 38 s.", "r²SCAN single point with band energies (8 atoms, 486 k-points, bands at 234 k-points): 23 s on 4 vCPUs (AMD EPYC).", "r²SCAN single point with density of states (8 atoms, 216 k-points, 1,728-point k-mesh for the density of states): 20 s on 4 vCPUs (AMD EPYC).", "r²SCAN+SOC single point with density of states (8 atoms, 216 k-points, 1,728-point k-mesh for the density of states): 21 s on 16 vCPUs (AMD EPYC).", "Together these used 37 vCPU-minutes."]}}